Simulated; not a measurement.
{"formula": "NaB15", "space_group": "Imma", "property": "relaxed structure and ground state", "method": {"name": "r²SCAN", "program": "ABINIT 10.8.3", "in_general": "The crystal is relaxed with density functional theory in ABINIT, a plane-wave PAW code, using r²SCAN, a meta-GGA functional, with spin. DFT starts from a learned potential's guess (PET-MAD or PET-OMat) where that lies near the starting structure, and from the starting structure too where the guess goes far. A few collinear magnetic orders are tried wherever a moment survives, and the relaxation keeps the starting symmetry unless such an order lowers it. All this is at 0 K, for perfectly ordered crystals, without zero-point energy, spin–orbit coupling, a Hubbard U or long-range dispersion forces. ABINIT's PAW files are the JTH set, which was made with PBE."}, "values": {"volume_Å3_per_atom": 7.9, "density_g_per_cm3": 2.43, "formation_energy_eV_per_atom": -0.075, "band_gap_eV": 0.0, "magnetic_order": "none"}, "structure": {"cell": {"a": 5.837, "b": 10.269, "c": 8.433}, "sites": [["Na", "4e", 0, 0.25, 0.1621], ["B", "4e", 0, 0.25, 0.7555], ["B", "8h", 0, 0.1026, 0.6513], ["B", "8h", 0, 0.1452, 0.8964], ["B", "8h", 0, 0.1648, 0.4523], ["B", "16j", 0.1606, 0.0469, 0.3344], ["B", "16j", 0.2474, 0.0815, 0.5357]], "relaxed_in": "r²SCAN", "starting_structure": "a calculated one from the Materials Project", "before_relaxation": {"space_group": "Imma", "cell": {"a": 5.837, "b": 10.263, "c": 8.427}, "sites": [["Na", "4e", 0, 0.25, 0.1617], ["B", "4e", 0, 0.25, 0.7557], ["B", "8h", 0, 0.1026, 0.6514], ["B", "8h", 0, 0.1452, 0.8965], ["B", "8h", 0, 0.1648, 0.4522], ["B", "16j", 0.1605, 0.0471, 0.3343], ["B", "16j", 0.2473, 0.0815, 0.5357]]}}, "notes_on_the_results": {"notes": ["Relaxed NaB₁₅: space group Imma, 32 atoms in the primitive cell, 7.90 Å³ per atom, 2.43 g/cm³", "Neighbours: Na has 16 B at 2.49 to 2.88 Å [4 more B at 3.20 Å]. B1 has 4 B (2 at 1.60 and 2 at 1.75 Å). B2 has 7 B (6 at 1.75 to 1.80 and 1 at 2.11 Å). B3 has 5 B (3 at 1.60 to 1.71 and 2 at 2.11 to 2.15 Å) and 1 Na at 2.49 Å. B4 has 6 B at 1.75 to 1.83 Å and 1 Na at 2.60 Å. B5 has 6 B at 1.76 to 1.87 Å and 2 Na at 2.71 and 2.88 Å. B6 has 6 B at 1.71 to 1.82 Å and 1 Na at 2.82 Å. The shortest Na–Na distance is 3.27 Å.", "Formation energy: −0.075 eV per atom, from bcc Na (space group Im-3m) and α-rhombohedral B (space group R-3m).", "Magnetism: no moments survive from a start with parallel spins.", "Band gap (r²SCAN): none, as the valence and conduction bands overlap, by at least 0.04 eV. The density of states at the Fermi level, averaged over about 0.1 eV, is under 0.02 per eV per atom."]}, "run_times": {"this_calculation": ["The learned potential PET-MAD, first guess at the structure, which DFT may not use (32 atoms): 14 s on 4 vCPUs (Intel Xeon).", "ABINIT, r²SCAN single point, 2 runs (32 atoms): 4.8 min (75 k-points) and 5.1 min (24 k-points, spin-polarised, light settings) on 16 vCPUs (AMD EPYC).", "The learned potential PET-OMat, finite-difference Hessian to precondition DFT's relaxation (32 atoms): 15 s on 4 vCPUs (Intel Xeon).", "ABINIT, r²SCAN relaxation (32 atoms, 75 k-points, 3 steps): 10 min on 16 vCPUs (AMD EPYC).", "ABINIT, r²SCAN single point with band energies (32 atoms, 75 k-points, bands at 418 k-points): 23 min on 16 vCPUs (AMD EPYC).", "Together these used 12 vCPU-hours."]}}